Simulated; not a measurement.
{"formula": "RbCuCl3", "space_group": "C2/c", "property": "refractive index and optical absorption", "method": {"name": "r²SCAN+rVV10 by independent particles, moved to HSE06's gap, without excitons, local fields, phonons or spin–orbit coupling", "program": "dft", "known_error": "We have no test on magnets, and in our tests on 54 other crystals with direct gaps over 1.2 eV, it missed the refractive index measured below the gap by 3% on average."}, "notes": ["The onsets share the error of HSE06's gap. In our tests on 44 magnetic insulators of 3d metals, HSE06 missed the measured gap, mostly an edge of absorption, by 0.7 eV on average, and was usually too wide.", "The remaining notes are on the crystal's structure and ground state.", "A real form can lie above another if it is made at high pressure or temperature. DFT can also misrank two forms, as r²SCAN puts rutile above anatase, and hcp Co above bcc.", "Without a U, the gap in r²SCAN+rVV10 of a compound with moments on an open d shell can be several times too narrow.", "r²SCAN+rVV10 can choose the wrong magnetic order, or give one to a crystal that really has none."], "caution": "Some of these results are doubtful; see the notes after them.", "values": {"refractive_index_at_long_wavelengths": 1.83, "electronic_permittivity": 3.34, "refractive_index_at_589_nm": 1.92, "refractive_index_at_589_nm_by_polarisation": {"at 45° from c": 1.81, "at 8° from b": 1.92, "at 44° from a": 2.02}, "birefringence_at_long_wavelengths": 0.144, "birefringence_at_589_nm": 0.211, "abbe_number": null, "onset_of_direct_absorption_at_1_per_μm_eV": 2.72, "onset_above_band_gap_eV": 0.04, "onset_of_direct_absorption_at_10_per_μm_eV": 3.0, "direct_absorption_at_589_nm_per_μm": 0, "efficiency_of_an_ideal_solar_cell_0.5_μm_thick_by_direct_absorption_percent": 8.2}, "structure": {"cell": {"a": 11.945, "b": 6.84, "c": 12.099, "beta": 90.53}, "sites": [["Rb", "8f", 0.1669, 0.4795, 0.3733], ["Cu", "4a", 0, 0, 0], ["Cu", "4e", 0, 0.9571, 0.25], ["Cl", "8f", 0.0745, 0.2025, 0.1377], ["Cl", "8f", 0.0847, 0.2764, 0.6434], ["Cl", "8f", 0.1645, 0.0181, 0.9052]], "relaxed_in": "r²SCAN+rVV10", "starting_structure": "a calculated one from the Materials Project"}, "ground_state": {"method": "r²SCAN+rVV10", "program": "dft", "energy_above_hull_meV_per_atom": 15, "magnetic_order": "antiferromagnetic"}, "notes_on_the_results": {"notes": ["Every transition is moved up by 1.77 eV, which makes the least direct gap 2.72 eV, as in HSE06. The band gap in HSE06 is 2.68 eV, and without phonons nothing is absorbed between the two.", "The transition across r²SCAN+rVV10's least direct gap is forbidden or nearly so: its Kane energy 2|p|²/m is under 0.01 eV. No transition at that point up to 3.0 eV higher has a mean Kane energy of 1 eV.", "The polarisations' onsets lie close together: their spread, from where one reaches 1 per μm to where all do, is 0.05 eV.", "Up to 10 eV, the mean ε₂, smoothed, has 5 peaks, of which the lowest in energy and the most prominent are 1.6 at 3.2 eV, 1.9 at 3.9 eV, 1.4 at 5.1 eV and 1.4 at 6.1 eV.", "The mean index rises by 0.1264 from 656 to 486 nm, for an Abbe number of 7.3, which doesn't count, since the crystal absorbs at or near those wavelengths.", "Sunlight (AM1.5G) offers 4.2 mA/cm² above the band gap of 2.68 eV, of which a film 500 nm thick on a mirror, with no reflection at its front, absorbs 3.8. With only the radiative loss of a perfect absorber with that gap, a film's efficiency would be 8.2%. That is as uncertain as the absorption near the edge.", "The shift exceeds the gap that it corrects, so the strength of the absorption near the edge is uncertain. Where that absorption is strong, the index is uncertain too, even at long wavelengths. In a magnet one shift for all transitions is crude, and those within an ion's own shell, which colour many such crystals, are missing.", "The remaining notes are on the crystal's structure and ground state.", "The crystal lies 15 meV per atom above another structure of this formula, one from the Materials Project in space group I4/mcm."]}, "run_times": {"this_property": ["HSE06 single point with band energies (40 atoms, 6 k-points, bands at 8 k-points, spin-polarised): 2.9 min on 32 vCPUs (AMD EPYC).", "r²SCAN+rVV10 single point with independent-particle optics, 2 runs (40 atoms, 54 k-points, spin-polarised): 1.9 min (1 k-point for the optics, 59 empty bands) and 1.9 h (180 empty bands) on 16 vCPUs (AMD EPYC).", "Together these used 32 vCPU-hours."]}}